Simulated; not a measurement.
{"title": "Electromigration barriers: the Si vacancy on RhSi(001)", "crystal": {"formula": "RhSi", "structure": "MnP type", "space group": "Pnma (62)", "r²SCAN conventional cell's edges in Å, and its angles": [5.544, 3.09, 6.379, 90.0, 90.0, 90.0]}, "face": "An ideal cut, bare and relaxed, with no search for a reconstruction or segregation. It has Si outermost. Of this plane's 4 ideal cuts it's the lowest in r²SCAN, at the exact composition. Those cuts are all between whole layers. A face with only part of its top layer wasn't among them, and can be lower.", "method": "Plane-wave PAW DFT, in a periodic slab of 72 atoms, 8.6 Å thick, with its lowest layers held, about 15 Å of vacuum and a dipole correction, at the perfect crystal's lattice at 0 K, with no spin–orbit coupling or zero-point energy. The learned potential PET-MAD proposed the starting structures, and gives none of the values. Structures and vibrations are r²SCAN's, without spin, with 0.25 eV of Gaussian smearing and k-points about 0.19 Å⁻¹ apart. Energies are single points on an interpolated mesh that is twice as fine, extrapolated from 0.15 eV of smearing to none, each with a search for lower electronic and magnetic states at 0.29 Å⁻¹. PBEsol and RPBE take those structures, scaled to their own volumes of the crystal. The smooth cutoff's middle is 450 eV in r²SCAN and 360 eV in the others.", "lab_check": "This method missed its lab check. The main method differed from 11 measured barriers of a metal's own adatom, on faces of Al, Cu, Ir, Rh and W, by 22% on average (9 too high), and gave no value for 1 more. Our limit for passing is 20%. Vacancies, formation energies and compounds' faces are unchecked.", "our_tests": "In r²SCAN, on pure metals, larger slabs moved 47 defects' easiest barriers on average by 5% of their mean size (0.29 eV at most, and 8 by over 10%), their formation energies by 10% (0.22 eV, and 22), and 39 activation energies by 4% (0.28 eV, and 7). Denser k-points moved barriers and activation energies by under 1% on average, and δD's prefactor by up to twofold. Compounds' faces weren't tested so. A search can miss a lower form or route. ", "about": "As this defect travels it carries 1 Si atom the other way. A migration barrier is the highest saddle of the lowest route found on which the defect advances without end, over the lowest form that has the same atoms, which needn't lie on that route. How much it carries depends on its number too, so the activation energy adds its formation energy, with atoms taken from or given to the bulk. That is an effective energy at 300 °C, with the chemical potentials that the bulk's single defects set at the exact composition. δD is its number per area in equilibrium, with its vibrations' entropy, times its diffusion coefficient and an atom's volume, on a terrace with no steps or thermal expansion. Neither δD nor the activation energy is given where it forms for under 0.15 eV in this slab, since a face with so cheap a defect wouldn't stay as it was cut. Rates are from classical harmonic transition-state theory, with the forms in equilibrium with each other, and are poor for barriers under about 0.15 eV. All methods use r²SCAN's vibrations of all the free atoms, in which any mode under 0.7 THz counts as that, but for a saddle's unstable one. Diffusion is that of a walk on the listed hops. A hop with no prefactor of its own takes that of r²SCAN's limiting one, and a form with no vibrations of its own takes the entropy of r²SCAN's lowest. The walk's count of parallel paths can be threefold off. The temperatures stand for a working chip, an accelerated test and the hottest step in making its wiring, at zero pressure. The current's force isn't calculated here. Lengths are in Å, volumes in Å³, charges in e and moments in μB. Bader charges are rough, and are left out where the program found their basins unstable.", "search": {"about": "The potential tried hops of near atoms of either element into an empty site, and of two in a chain where one alone fell back. The defect had to stay within about 5 Å across, with at most three further misplaced atoms or empty sites, and no deeper than 1.6 Å. It sought no saddle over 7 eV. r²SCAN screened the likely hops by single points, and refined the lowest routes by climbing-image elastic bands.", "on the potential": {"forms": 8, "elastic bands": 11}, "in r²SCAN": {"single points": 2, "relaxations": 1, "elastic bands": 1}}, "supercell": [[9.2694, -5.5444, 0.0], [9.2694, 5.5444, 0.0], [0.0, 0.0, 24.0]], "top layers of the clean face, in r²SCAN": {"Si": {"mean Bader charge": 0.73}, "Rh": {"mean Bader charge": -0.87}}, "forms, with energies over each method's lowest": [{"form": 1, "energy, eV": {"r²SCAN": 0.0, "PBEsol": 0.0, "RPBE": 0.0}, "in r²SCAN": {"parts": [{"part": "Si vacancy", "site's depth under the top": 0.0, "neighbours": {"Rh": "2 at 2.40, 2 at 2.45"}, "neighbours in the perfect cell": {"Rh": "4 at 2.36"}, "neighbours' mean Bader charges": {"Rh": -0.92}}], "structure": {"elements, in order": "Si18Rh12Si17Rh24", "positions": [[10.0419, -1.0189, 6.5], [10.0419, -3.7912, 8.9638], [11.5868, -1.7532, 9.6893], [13.1317, -1.0189, 6.5], [3.8623, 1.7532, 8.9638], [14.6766, -1.7532, 9.6893], [16.2215, -1.0189, 6.5], [6.9521, 1.7532, 8.9638], [8.497, 3.7912, 9.6893], [10.0419, 4.5255, 6.5], [10.0419, 1.7532, 8.9638], [11.5868, 3.7912, 9.6893], [3.8623, -1.0189, 6.5], [13.1317, 1.7532, 8.9638], [5.4072, -1.7532, 9.6893], [6.9521, -1.0189, 6.5], [6.9521, -3.7912, 8.9638], [8.497, -1.7532, 9.6893], [11.5868, -2.7607, 7.4292], [2.3174, 0.0115, 8.0346], [5.4072, 2.7837, 7.4292], [5.4072, 0.0115, 8.0346], [8.497, 2.7837, 7.4292], [8.497, 0.0115, 8.0346], [11.5868, 2.7837, 7.4292], [11.5868, 0.0115, 8.0346], [5.4072, -2.7607, 7.4292], [14.6766, 0.0115, 8.0346], [8.497, -2.7607, 7.4292], [17.7664, 0.0115, 8.0346], [2.2954, 1.0428, 12.1426], [10.042, -1.09, 12.8708], [5.4212, 1.027, 12.1531], [13.1031, -1.0798, 12.8684], [3.8111, 1.625, 15.0495], [8.5093, 1.0253, 12.1601], [16.2253, -1.0474, 12.8682], [6.9864, 1.6002, 15.1308], [11.5746, 1.0253, 12.1598], [10.042, 4.5088, 12.8347], [10.042, 1.6156, 15.1974], [14.6625, 1.027, 12.1531], [3.8585, -1.0473, 12.8683], [13.0977, 1.6004, 15.1312], [8.5189, -4.5017, 12.1427], [6.9808, -1.0796, 12.8686], [7.0033, -3.9196, 15.0495], [0.7724, -0.0311, 10.6051], [10.0419, -2.8, 11.1798], [11.6268, -2.7295, 13.7168], [2.3432, -0.0004, 14.2344], [3.8653, -0.0256, 10.64], [13.1437, -2.8068, 11.1869], [5.4606, 2.7944, 13.7925], [5.4349, 0.0132, 14.3211], [6.965, -0.029, 10.6373], [6.9665, 2.743, 11.1942], [8.5324, 2.7913, 13.7783], [8.5292, 0.0162, 14.3397], [10.0419, -0.0267, 10.6286], [10.042, 2.7441, 11.1881], [11.5517, 2.7912, 13.7783], [11.5551, 0.0165, 14.3393], [13.1188, -0.0289, 10.6371], [13.1174, 2.7431, 11.1942], [5.3539, -2.7501, 13.7927], [14.6488, 0.0131, 14.3211], [16.2183, -0.0257, 10.64], [6.9401, -2.8068, 11.1871], [8.4571, -2.7297, 13.7171], [17.7407, -0.0006, 14.2345]]}}}], "hops, with energies likewise": [{"hop": 1, "from form": 1, "to form": 1, "moves": ["Si goes 2.99 Å, from Si's site to Si's site"], "saddle, eV": {"r²SCAN": 0.93, "PBEsol": 1.09, "RPBE": 0.88}, "r²SCAN Vineyard prefactor from form 1, THz": 2.3}], "directions": {"along [010]": {"the hops in one period of r²SCAN's route, each in some orientation and sense": [1], "limiting hop": {"r²SCAN": 1, "PBEsol": 1, "RPBE": 1}, "migration barrier, eV": {"r²SCAN": 0.93, "PBEsol": 1.09, "RPBE": 0.88, "spread": "0.21 eV, or 22% of their mean size"}, "rates": {"r²SCAN unstable mode, i THz": 2.3, "r²SCAN Vineyard prefactor from form 1, in the fixed cell, THz": 2.3, "log10 of the passages over one such saddle each way, per second, over the number of defects in the lowest form": {"100 °C": {"r²SCAN": -0.2, "PBEsol": -2.4, "RPBE": 0.5, "spread": 2.9}, "300 °C": {"r²SCAN": 4.2, "PBEsol": 2.7, "RPBE": 4.6, "spread": 1.9}, "400 °C": {"r²SCAN": 5.4, "PBEsol": 4.2, "RPBE": 5.8, "spread": 1.6}}}, "log10 of the defect's own diffusion coefficient at 300 °C, in cm²/s": {"r²SCAN": -10.8, "PBEsol": -12.3, "RPBE": -10.4}, "limiting saddle, in r²SCAN": {"moving atoms": [{"element": "Si", "off the straight line": 0.66, "neighbours": {"Rh": "1 at 2.21, 1 at 2.31"}, "Bader charge": 0.74}], "structure": {"elements, in order": "Si18Rh12Si17Rh24", "positions": [[10.0419, -1.0189, 6.5], [10.0419, -3.7912, 8.9638], [11.5868, -1.7532, 9.6893], [13.1317, -1.0189, 6.5], [3.8623, 1.7532, 8.9638], [14.6766, -1.7532, 9.6893], [16.2215, -1.0189, 6.5], [6.9521, 1.7532, 8.9638], [8.497, 3.7912, 9.6893], [10.0419, 4.5255, 6.5], [10.0419, 1.7532, 8.9638], [11.5868, 3.7912, 9.6893], [3.8623, -1.0189, 6.5], [13.1317, 1.7532, 8.9638], [5.4072, -1.7532, 9.6893], [6.9521, -1.0189, 6.5], [6.9521, -3.7912, 8.9638], [8.497, -1.7532, 9.6893], [11.5868, -2.7607, 7.4292], [2.3174, 0.0115, 8.0346], [5.4072, 2.7837, 7.4292], [5.4072, 0.0115, 8.0346], [8.497, 2.7837, 7.4292], [8.497, 0.0115, 8.0346], [11.5868, 2.7837, 7.4292], [11.5868, 0.0115, 8.0346], [5.4072, -2.7607, 7.4292], [14.6766, 0.0115, 8.0346], [8.497, -2.7607, 7.4292], [17.7664, 0.0115, 8.0346], [2.3174, 1.0271, 12.1188], [10.053, -1.0912, 12.8685], [5.3992, 1.0336, 12.154], [13.1206, -1.0912, 12.8685], [2.3174, 1.882, 15.6601], [8.5166, 1.0318, 12.1669], [16.1987, -1.0791, 12.8956], [6.9171, 1.6222, 15.0369], [11.5868, 1.0205, 12.1583], [10.0598, 4.5113, 12.8552], [10.1008, 1.6195, 15.2017], [14.657, 1.0318, 12.1669], [3.8443, -1.0332, 12.8552], [13.0728, 1.6195, 15.2017], [8.5049, -4.5109, 12.154], [6.975, -1.0792, 12.8956], [6.9871, -3.9223, 15.0369], [0.7505, -0.0299, 10.6119], [10.0125, -2.8021, 11.1702], [11.5868, -2.7286, 13.652], [2.3174, 0.0484, 14.2501], [3.8843, -0.0299, 10.6119], [13.1611, -2.8021, 11.1702], [5.4487, 2.8161, 13.7301], [5.4447, -0.0098, 14.2403], [6.9648, -0.0325, 10.6532], [6.9662, 2.7349, 11.1974], [8.5806, 2.7867, 13.8047], [8.5509, 0.0306, 14.3409], [10.0443, -0.0246, 10.6333], [10.0493, 2.7467, 11.1862], [11.5868, 2.7976, 13.7486], [11.5868, 0.0087, 14.3465], [13.1292, -0.0246, 10.6333], [13.1243, 2.7467, 11.1862], [5.3236, -2.7577, 13.8047], [14.6227, 0.0306, 14.341], [16.2088, -0.0325, 10.6532], [6.938, -2.8096, 11.1974], [8.4555, -2.7283, 13.7301], [17.729, -0.0098, 14.2404]]}}}, "across [010]": "The search found no route that advances without end."}, "for reference, copper's vacancy on (111), calculated alike": {"migration barrier, eV": {"r²SCAN": 0.74, "PBEsol": 0.75, "RPBE": 0.63}, "activation energy, with its formation, eV": {"r²SCAN": 1.61, "PBEsol": 1.68, "RPBE": 1.35}}, "doubts": ["In r²SCAN the Rh vacancy on (001) forms for under 0.15 eV, so in equilibrium this face wouldn't stay as it was cut.", "In r²SCAN the Si vacancy on (001) forms for under 0.15 eV, so in equilibrium this face wouldn't stay as it was cut.", "Some of these results are doubtful; see the notes after them."], "notes_on_the_results": {"doubts": ["In r²SCAN the Si adatom on (001) forms for under 0.15 eV, so in equilibrium this face wouldn't stay as it was cut."]}, "run_times": ["r²SCAN relaxation of the crystal, and its stresses in each functional, in the DFT code (8 atoms): 112 s on 16 vCPUs (AMD EPYC).", "r²SCAN relaxation of the clean face in the DFT code (12 atoms): 10 s on 16 vCPUs (AMD EPYC).", "r²SCAN relaxation, 2 runs (71 to 72 atoms): 39 to 84 s each on 16 vCPUs (Intel Xeon, Intel Xeon 6975P-C).", "r²SCAN single point, with a search for lower electronic states, in the DFT code, 2 runs (71 to 72 atoms): 22 s each on one H100.", "PBEsol single point, with a search for lower electronic states, in the DFT code, 3 runs (71 to 72 atoms): 14 to 23 s each on one H100.", "RPBE single point, with a search for lower electronic states, in the DFT code, 3 runs (71 to 72 atoms): 14 to 20 s each on one H100.", "r²SCAN vibrations in the DFT code (72 atoms): 47 s on one H100.", "search for forms and paths on a learned potential (71 atoms): 835 s on 16 vCPUs (AMD EPYC).", "r²SCAN single points on proposed structures in the DFT code (71 atoms): 50 s on 16 vCPUs (AMD EPYC 9R45).", "r²SCAN climbing-image elastic band in the DFT code (71 atoms): 553 s on 16 vCPUs (AMD EPYC).", "r²SCAN single point, with a search for lower electronic states, in the DFT code (71 atoms): 369 s on 16 vCPUs (Intel Xeon 6975P-C).", "r²SCAN vibrations, for some of the atoms, in the DFT code, 2 runs (71 atoms): 101 to 104 s each on one H100.", "r²SCAN vibrations, for some of the atoms, in the DFT code, 2 runs (71 atoms): 4,284 to 5,064 s each on 16 vCPUs (Intel Xeon 6975P-C, Intel Xeon Platinum 8488C)."]}